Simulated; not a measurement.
{"formula": "NaTl4In3Br8", "space_group": "R-3m", "property": "effective masses", "method": {"name": "r²SCAN+rVV10 without spin–orbit coupling or phonons, as the bare bands' conductivity masses, averaged over each edge's carriers at 300 K", "program": "The DFT code and BoltzTraP2 26.3.1", "known_error": "In our tests against HSE06 with spin–orbit coupling, r²SCAN's mean masses were 8% off for the electrons of 12 semiconductors and 13% off for the holes of nine, which were mostly too light."}, "notes": ["A carrier's mass is the harmonic mean over directions.", "The distance to the next band is the least at one k-point, among the states within 0.1 eV of the edge.", "Spin–orbit coupling on its heavy atoms can change the masses markedly.", "Spin–orbit coupling splits a degenerate valence top, and can make the holes' density-of-states mass lighter.", "The calculated cell is nearly 4 copies of a smaller one. That folds the bands, so the next band can be the same one, brought from another wavevector.", "The remaining notes are on the crystal's structure and ground state.", "Without spin–orbit coupling, the gap in r²SCAN+rVV10 of a halide of Tl or Pb is typically about 10% too narrow.", "With spin–orbit coupling a gap in r²SCAN+rVV10 is usually too narrow, so it needn't be nearer the real one than the gap without."], "structure": {"cell": {"a": 9.23, "c": 22.459}, "sites": [["Na", "3a", 0, 0, 0], ["Tl", "3b", 0, 0, 0.5], ["Tl", "9d", 0.5, 0, 0.5], ["In", "9e", 0.5, 0, 0], ["Br", "6c", 0, 0, 0.251], ["Br", "18h", 0.1589, 0.8411, 0.0786]], "relaxed_in": "r²SCAN+rVV10", "starting_structure": "a calculated one from the Alexandria database"}, "values": {"electron_mass_mₑ": 0.3, "electron_masses_by_direction_mₑ": {"in the ab plane": 0.3, "along c": 0.29}, "electron_density_of_states_mass_mₑ": 0.29, "effective_density_of_conduction_states_at_300_K_per_cm3": 3.9e+18, "distance_to_the_next_conduction_band_eV": 0.1, "hole_mass_mₑ": 0.36, "hole_masses_by_direction_mₑ": {"in the ab plane": 0.36, "along c": 0.35}, "hole_density_of_states_mass_mₑ": 0.58, "effective_density_of_valence_states_at_300_K_per_cm3": 1.1e+19, "distance_to_the_next_valence_band_eV": 0.0}, "ground_state": {"method": "r²SCAN+rVV10", "program": "dft", "energy_above_hull_meV_per_atom": 56, "magnetic_order": "none"}, "notes_on_the_results": {"notes": ["Two bands meet at the valence top, to within 5 meV."]}, "run_times": {"this_property": ["r²SCAN+rVV10 single point with band energies, 6 runs (16 atoms, 16 k-points): from 6 s (bands at 16 k-points) to 31 s (bands at 320 k-points) on 16 vCPUs, summing to 94 s.", "BoltzTraP2, band interpolation and Boltzmann transport (16 atoms, 7 bands, 148 irreducible k-points): 3 s on 4 vCPUs (AMD EPYC).", "Together these used 25 vCPU-minutes."]}}